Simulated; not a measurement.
{"formula": "Na5UO6", "space_group": "C2/m", "property": "refractive index and optical absorption", "method": {"name": "r²SCAN by independent particles, moved to HSE06's gap, without excitons, local fields, phonons or spin–orbit coupling", "program": "dft"}, "notes": ["Coordinates of k are in the reciprocal axes of the conventional cell.", "The remaining notes are on the crystal's structure and ground state.", "The ground state's two gaps alone don't show whether spin–orbit coupling has inverted the bands.", "By the formula's charges, its anions' p bands have holes, which r²SCAN tends to spread too far. A real crystal would probably trap those, on single anions or between two, and so have a wider gap.", "r²SCAN can choose the wrong magnetic order, or give one to a crystal that really has none."], "caution": "Some of these results are doubtful; see the notes after them.", "structure": {"cell": {"a": 5.759, "b": 9.925, "c": 5.806, "beta": 109.85}, "sites": [["Na", "2a", 0, 0, 0], ["Na", "4g", 0, 0.3235, 0], ["Na", "4h", 0, 0.1667, 0.5], ["U", "2d", 0, 0.5, 0.5], ["O", "4i", 0.2899, 0, 0.7202], ["O", "8j", 0.2205, 0.3548, 0.7285]], "relaxed_in": "r²SCAN", "starting_structure": "a calculated one, made by putting other elements into a structure from the Materials Project or the Crystallography Open Database and relaxing it with the learned potential PET-OMat"}, "values": {"refractive_index_at_589_nm": null, "onset_of_direct_absorption_at_1_per_μm_eV": null}, "ground_state": {"method": "r²SCAN", "program": "dft", "energy_above_hull_meV_per_atom": 43, "magnetic_order": "ferromagnetic", "kind_of_order_is_decided_in_this_method": false}, "notes_on_the_results": {"notes": ["The unshifted direct gap is under 0.15 eV. The dipoles grow as one over that gap, and a shift doesn't shrink them, so the absorption near the edge can be far too high. So none of the figures in these notes is given as a value.", "Optical spectrum by independent particles, in the DFT code with r²SCAN, without excitons, local fields, phonons or spin–orbit coupling. Every transition is moved up by 0.78 eV, which makes the least direct gap 0.89 eV, as in HSE06. The band gap in HSE06 is 0.85 eV, and without phonons nothing is absorbed between the two.", "The transition across r²SCAN's least direct gap, at a point near k = (0.65, 0, −0.08), is weak: its Kane energy 2|p|²/m is 0.02 eV, as a mean over polarisations. No transition at that point up to 3.0 eV higher has a mean Kane energy of 1 eV.", "Averaged over polarisations, absorption reaches 1 per μm (10⁴ cm⁻¹) at 0.89 eV, which is 0.03 eV above the band gap of 0.85 eV, and 10 per μm at 1.00 eV. At 589 nm (2.10 eV) it is under 0.01 per μm.", "Some polarisation reaches 1 per μm at 0.89 eV, and at 0.97 eV all of them do, a spread of 0.09 eV. The first polarisation lies along b and the last at 11° from c, 90° apart.", "Up to 8 eV, the mean ε₂, smoothed by 0.1 eV, has 7 peaks, of which the lowest in energy and the most prominent are 13 at 1.1 eV, 2.9 at 2.5 eV, 4.9 at 4.9 eV and 5.2 at 7.2 eV.", "With the ions held, the mean permittivity is 6.64 in the static limit, for a long-wave index of 2.58 and a birefringence of 0.164. At 589 nm the mean refractive index is 1.90 (1.68 along a, 1.71 along b and 2.26 perpendicular to the ab plane), with a birefringence of 0.578. That photon's energy lies above the direct gap, so the index there is the real part of a complex one, and can change fast with the wavelength. The mean index doesn't rise from 656 nm to 486, where it is 1.59 and 1.52, so it has no Abbe number.", "Sunlight (AM1.5G) offers 52.2 mA/cm² above the band gap of 0.85 eV, of which a film 500 nm thick on a mirror, with no reflection at its front, absorbs 41.1. With only the radiative loss of a perfect absorber with that gap, the film's efficiency would be 21.3%.", "The shift exceeds the gap that it corrects, so the strength of the absorption near the edge is uncertain. In a magnet one shift for all transitions is crude, and those within an ion's own shell, which colour many such crystals, are missing. With uranium, spin–orbit coupling could lower the edge by anything from almost nothing to about 1.2 eV, and no value from this spectrum is corrected for that. If p, d or f levels of uranium form a band edge, spin–orbit coupling mixes them, which can brighten a weak or forbidden transition, though not one that parity forbids, and can shrink the spread between polarisations. r²SCAN misplaces the f levels of uranium, so the transitions from or to them are unreliable.", "The remaining notes are on the crystal's structure and ground state.", "The magnetic order is undecided, since the lowest states are too close to rank with confidence.", "Spin–orbit coupling takes the ground state's largest spin moment from 0.14 to 0.09 μB."], "on_the_method": {"known_error": "Our tests don't cover a spectrum that fails its checks."}}, "run_times": {"this_property": ["HSE06 single point with band energies, 2 runs (12 atoms, 60 k-points, spin-polarised): 3.0 min (bands at 8 k-points) and 4.2 min (bands at 9 k-points) on 16 vCPUs (Intel Xeon).", "PBEsol+U single point (12 atoms, 3×3×3 k-mesh, spin-polarised): 9 s on 4 vCPUs (Intel Xeon).", "HSE06 single point (12 atoms, 60 k-points, spin-polarised): 59 s on 16 vCPUs (AMD EPYC).", "r²SCAN single point with independent-particle optics, 2 runs (12 atoms, 576 k-points, spin-polarised): 64 s (1 k-point for the optics, 27 empty bands) and 5.5 min (47 empty bands, k·p interpolation between the k-points) on 16 vCPUs (Intel Xeon).", "Together these used 4.0 vCPU-hours."]}}